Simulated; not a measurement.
{"formula": "Ba5Fe3F19", "space_group": "I4/m", "property": "refractive index and optical absorption", "method": {"name": "r²SCAN+U by independent particles, moved to HSE06's gap, without excitons, local fields, phonons or spin–orbit coupling", "program": "dft", "known_error": "We have no test on magnets, and in our tests on 54 other crystals with direct gaps over 1.2 eV, it missed the refractive index measured below the gap by 3% on average."}, "notes": ["In a magnet one shift for all transitions is crude, and those within an ion's own shell, which colour many such crystals, are missing.", "The onsets share the error of HSE06's gap. In our tests on 44 magnetic insulators of 3d metals, HSE06 missed the measured gap, mostly an edge of absorption, by 0.7 eV on average, and was usually too wide.", "Coordinates of k are in the reciprocal axes of the conventional cell.", "The remaining notes are on the crystal's structure and ground state.", "In our tests on five chlorides and bromides, the gap in r²SCAN with a U was up to 1.5 eV too narrow. We have tested no fluoride, whose gap may be several eV too narrow.", "r²SCAN+U can choose the wrong magnetic order, or give one to a crystal that really has none."], "caution": "The crystal's structure or ground state is in some doubt; see the notes after the results.", "values": {"refractive_index_at_long_wavelengths": 1.55, "electronic_permittivity": 2.39, "refractive_index_at_589_nm": 1.56, "birefringence_at_long_wavelengths": 0.002, "birefringence_at_589_nm": 0.002, "abbe_number": 59, "onset_of_direct_absorption_at_1_per_μm_eV": 5.64, "onset_above_band_gap_eV": 0.92, "onset_of_direct_absorption_at_10_per_μm_eV": 6.62, "direct_absorption_at_589_nm_per_μm": 0, "efficiency_of_an_ideal_solar_cell_0.5_μm_thick_by_direct_absorption_percent": 0.0}, "structure": {"cell": {"a": 14.827, "c": 7.717}, "sites": [["Ba", "4d", 0, 0.5, 0.25], ["Ba", "8h", 0.0535, 0.2158, 0], ["Ba", "8h", 0.2554, 0.4241, 0], ["Fe", "4e", 0, 0, 0.2517], ["Fe", "8h", 0.1779, 0.6589, 0], ["F", "2a", 0, 0, 0], ["F", "2b", 0, 0, 0.5], ["F", "8h", 0.0757, 0.3825, 0], ["F", "8h", 0.1152, 0.5442, 0], ["F", "8h", 0.2308, 0.2451, 0], ["F", "16i", 0.0531, 0.8821, 0.2353], ["F", "16i", 0.0905, 0.6977, 0.1743], ["F", "16i", 0.1025, 0.243, 0.3309]], "relaxed_in": "r²SCAN+U (U = 2.5 eV on Fe)", "starting_structure": "a guess, made by putting other elements into another crystal's structure, and relaxing or resizing it with learned potentials"}, "ground_state": {"method": "r²SCAN+U", "program": "dft", "energy_above_hull_meV_per_atom": 0, "magnetic_order": "antiferromagnetic", "kind_of_order_is_decided_in_this_method": false}, "notes_on_the_results": {"notes": ["Every transition is moved up by 1.33 eV, which makes the least direct gap 4.72 eV, as in HSE06. That is also its band gap, to within 0.02 eV.", "The transition across r²SCAN+U's least direct gap, at a point near k = (0.67, 0, 0.44), is forbidden or nearly so: its Kane energy 2|p|²/m is under 0.01 eV. The first transition at that point whose mean Kane energy is 1 eV or more lies 2.00 eV higher.", "Direct absorption that is under 1 per μm, but can still matter in a thick piece, begins at the least direct gap of 4.72 eV.", "Some polarisation reaches 1 per μm at 5.63 eV, and at 5.82 eV all of them do, a spread of 0.19 eV. By axis, it is first reached at 5.63 eV across c and 5.82 eV along c. In between, the strongest absorption falls back to 1.0 per μm, at 5.80 eV.", "Up to 12 eV, the mean ε₂, smoothed by 0.1 eV, has peaks of 1.8 at 6.8 eV, 0.94 at 7.8 eV and 1.2 at 9.3 eV.", "The remaining notes are on the crystal's structure and ground state.", "The magnetic order is undecided, since the lowest states are too close to rank with confidence."]}, "run_times": {"this_property": ["HSE06 single point with band energies (54 atoms, 3×3×3 k-mesh, bands at 3 k-points, spin-polarised): 4.6 min on 32 vCPUs (AMD EPYC).", "r²SCAN+U single point with independent-particle optics (54 atoms, 45 k-points, 485 bands, k·p interpolation between the k-points, spin-polarised): 6.9 min on 16 vCPUs (AMD EPYC).", "r²SCAN+U single point with independent-particle optics (54 atoms, 45 k-points, 1 k-point for the optics, 168 empty bands, spin-polarised): 6.7 min on 16 vCPUs (AMD EPYC).", "Together these used 6.1 vCPU-hours."]}}